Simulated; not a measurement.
{"material": "amorphous Ta₃₆Al₃₅Hf₂₉ oxide", "nominal_atomic_percent": {"Al": 11.65, "Hf": 9.65, "O": 66.72, "Ta": 11.98}, "how_its_cells_were_made": "The learned potential PET-MAD-S 1.6 cooled 6 melts of about 102 atoms (starting temperature 4200 to 4500 K) at 92 to 99 K/ps, with its pressure corrected to DFT's, to 45% of their starting temperature, and then to 300 K in a few ps. VASP, in r²SCAN+rVV10 without spin, then relaxed each glass's atoms and volume at 0 K. Springs kept the hot anions from pairing. So fast a quench leaves more disorder than a real glass has, and the composition may really crystallise or unmix.", "cell": "Number 2 of 6. One cell's values scatter about the glass's.", "atoms_in_the_cell": {"Al": 12, "Hf": 10, "O": 68, "Ta": 12}, "structure": {"method": "A learned potential's quench, last relaxed in r²SCAN+rVV10 by our DFT code.", "cubic_cell_side_angstrom": 10.933, "positions_angstrom": {"Al": [[9.29, 0.99, 8.39], [8.37, 7.6, 2.25], [2.77, 3.93, 9.43], [1.12, 5.31, 0.94], [3.64, 2.32, 6.3], [8.85, 5.76, 9.08], [4.54, 3.06, 3.93], [5.43, 7.64, 4.02], [6.61, 6.45, 0.33], [2.3, 10.42, 1.59], [0.26, 10.25, 7.48], [7.45, 1.84, 3.03]], "Hf": [[8.39, 3.12, 6.29], [2.69, 8.5, 7.67], [7.64, 6.3, 5.74], [0.09, 7.8, 9.78], [9.92, 8.46, 4.6], [6.18, 4.53, 8.43], [3.67, 8.48, 10.75], [2.41, 7.57, 3.47], [3.97, 5.73, 6.46], [7.28, 4.82, 2.96]], "O": [[7.79, 1.86, 4.74], [9.43, 2.81, 8.05], [7.34, 8.19, 0.48], [6.16, 3.14, 3.32], [9.63, 10.05, 8.53], [8.07, 6.03, 1.5], [3.75, 3.95, 2.65], [8.19, 5.12, 7.49], [9.21, 4.37, 10.21], [6.84, 8.86, 8.71], [7.94, 10.45, 0.64], [4.95, 9.68, 0.79], [10.73, 10.26, 5.72], [2.12, 9.49, 4.18], [10.6, 6.14, 8.51], [2.66, 4.89, 0.05], [2.0, 5.97, 2.29], [6.24, 6.04, 4.12], [7.77, 0.58, 9.29], [0.16, 6.56, 0.29], [1.93, 2.2, 6.32], [2.11, 6.47, 7.02], [0.23, 3.85, 1.3], [7.08, 5.8, 9.7], [0.58, 8.43, 7.59], [6.42, 0.52, 2.58], [10.23, 2.24, 5.55], [4.2, 1.59, 7.76], [1.3, 3.86, 8.5], [9.62, 8.91, 2.49], [8.31, 3.14, 2.01], [8.51, 0.84, 6.79], [3.32, 0.4, 2.66], [4.03, 3.88, 5.49], [9.11, 0.73, 2.94], [0.72, 7.26, 4.78], [4.21, 1.49, 4.83], [9.87, 1.38, 0.18], [4.14, 9.43, 8.92], [6.19, 2.98, 9.67], [0.12, 1.06, 8.0], [6.37, 8.1, 5.74], [2.57, 10.52, 10.79], [8.18, 4.54, 4.84], [5.93, 5.56, 6.65], [2.5, 8.64, 1.61], [4.89, 9.36, 3.65], [8.96, 7.58, 9.47], [4.78, 6.84, 0.02], [0.68, 10.89, 1.94], [2.14, 7.85, 9.58], [4.3, 6.96, 2.61], [8.42, 9.78, 4.78], [4.44, 7.43, 7.58], [10.86, 4.64, 6.28], [5.84, 5.06, 1.37], [2.76, 2.22, 9.91], [6.1, 10.86, 7.18], [10.18, 9.39, 10.88], [2.02, 10.46, 8.01], [6.82, 8.27, 2.88], [9.42, 7.32, 6.27], [6.59, 2.85, 7.2], [3.78, 7.07, 4.93], [5.04, 0.61, 9.89], [8.75, 6.95, 3.9], [3.92, 9.66, 6.23], [4.08, 4.58, 8.36]], "Ta": [[3.97, 5.42, 1.55], [8.25, 9.37, 9.83], [9.21, 0.51, 5.09], [9.6, 3.19, 0.6], [9.89, 10.66, 1.44], [3.65, 10.54, 4.33], [3.23, 0.55, 9.27], [0.22, 6.42, 6.68], [0.41, 2.85, 7.18], [6.44, 9.79, 1.78], [5.6, 9.08, 7.21], [6.15, 1.39, 8.59]]}}, "density": {"method": "The volume that VASP's r²SCAN+rVV10 gave after the learned potential's quench.", "known_error": "It was 4% from the measured density (root mean square) in 45 oxide glasses and dense films.", "g_per_cm3": 6.82}, "thermal_conductivity": {"method": "Calculated by the harmonic theory of Allen and Feldman, in r²SCAN+rVV10 without spin, by our plane-wave PAW DFT code. That relaxed the cell's atoms again at its volume, to 0.003 eV/Å, and found its force constants by perturbation theory, at 500 eV and Γ. They were interpolated to 4×4×4 wavevectors, with the long-ranged forces of the Born charges. A mode's diffusivity sums its couplings to the others by the heat flux, and we gave that sum's delta function a Gaussian's standard deviation of 1.2 meV, which is four spacings of the lower half of the modes. The modes have Bose–Einstein statistics, and the structure is frozen at every temperature. Anharmonicity, the long free paths of sound waves, any electrons' heat and a film's interfaces are left out.", "known_error": "It usually reads low, and it failed its check on films. For about 55 bulk oxide glasses at room temperature, it gave a median 0.8 of the measured value, and 0.65 to 1.1 for eight in ten. About a quarter of those were measured as diffusivities, which we multiplied by our own heat capacities. For 19 oxide and nitride films the median was 0.8 too, but that range was 0.5 to 1.6, and it predicted the changes between one laboratory's films no better than assuming none. In–Zn and In–Ga–Zn oxides read 0.45 to 0.75, and no oxide of Hf or Zr could be checked. Other temperatures are nearly unchecked, and the cold values can be much lower still, as Si₃N₄'s was at 100 K.", "at_300_k_w_per_m_k": 0.698, "along_x_y_and_z_at_300_k_w_per_m_k": [0.723, 0.725, 0.645], "by_temperature_w_per_m_k": {"100 K": 0.315, "150 K": 0.449, "200 K": 0.555, "250 K": 0.637, "300 K": 0.698, "400 K": 0.777, "500 K": 0.824, "600 K": 0.852}}, "dielectric_response": {"method": "Perturbation theory in r²SCAN+rVV10 by our DFT code, on a shifted 2×2×2 mesh, with the ions' part from the harmonic modes at Γ. One soft mode can dominate that part in a cell.", "known_error": "These weren't themselves checked against measurements. In 356 oxide cells both constants were a median 2% above those of a method in VASP, whose static constant erred by about 25% against measured oxides. That one was 1.6 to 1.8 times too high for five of nine films with much La or Zr, and only 0.4 to 0.6 of the four highest measured constants, those of Nb₂O₅, SrTa₂O₆, LaLuO₃ and a bismuth borate.", "electronic_dielectric_constant": 3.73, "static_dielectric_constant": 14.2, "mean_born_charges_e": {"Al": 3.16, "Hf": 4.87, "O": -2.25, "Ta": 5.55}}, "run_times": ["r²SCAN+rVV10 relaxation, perturbation theory with a field and Allen–Feldman sums in our DFT code (102 atoms): 584 s on 16 vCPUs (AMD EPYC)."]}